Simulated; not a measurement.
{"formula": "SnPO3F", "space_group": "P2_1/c", "property": "dielectric response", "method": {"name": "r²SCAN perturbation theory for the field, and r²SCAN+rVV10 finite displacements for the vibrations, at 0 K", "program": "dft", "known_error": "In our tests against measurements, in r²SCAN, electronic permittivities of main-group and closed-shell compounds were typically 4% too high (65 crystals), and static ones under 20 were 4% off (85, mostly measured at room temperature)."}, "notes": ["The indices and the reflectance, at normal incidence, hold well below the gap and above the vibrations, and the polarisability is by Clausius and Mossotti's relation. A single permittivity is a mean over directions, and the single index and the reflectance follow from the mean electronic permittivity. The principal indices are listed lowest first, and the birefringence is their spread.", "Tensors have x along a and y in the plane of a and b, and a Born tensor is that of the atom at its site's listed position, with a row for each direction of the field. An element's sites are numbered in the structure's order.", "The listed frequencies are harmonic, at Γ and transverse, with each degenerate set given once. Stability away from Γ wasn't calculated.", "The values leave out spin–orbit coupling.", "The remaining notes are on the crystal's structure and ground state.", "The gap in r²SCAN+rVV10 is typically 20 to 30% too narrow, by our tests."], "structure": {"cell": {"a": 4.623, "b": 12.443, "c": 6.099, "beta": 98.1}, "sites": [["Sn", "4e", 0.0289, 0.1249, 0.2655], ["P", "4e", 0.4029, 0.6483, 0.8419], ["O", "4e", 0.2132, 0.7302, 0.7071], ["O", "4e", 0.2401, 0.5752, 0.9829], ["O", "4e", 0.3138, 0.1948, 0.5387], ["F", "4e", 0.4998, 0.5718, 0.6614]], "relaxed_in": "r²SCAN+rVV10", "starting_structure": "a calculated one from the Materials Project"}, "values": {"static_permittivity": 8.4, "electronic_permittivity": 3.11, "ionic_permittivity": 5.28, "refractive_index": 1.76, "principal_refractive_indices": [1.729, 1.768, 1.796], "birefringence": 0.067, "reflectance_below_the_gap": 0.076, "electronic_polarisability_Å3_per_formula_unit": 8.57, "static_permittivity_tensor": [[8.31, 0, -0.26], [0, 8.9, 0], [-0.26, 0, 7.98]], "electronic_permittivity_tensor": [[3.13, 0, 0.12], [0, 3.13, 0], [0.12, 0, 3.09]], "born_charges_e": [{"site": "Sn", "mean": 2.9, "tensor": [[2.78, -0.11, -0.04], [-0.28, 2.99, -0.2], [-0.07, -0.35, 2.95]]}, {"site": "P", "mean": 3.85, "tensor": [[4.31, 0.56, 0.47], [-0.24, 3.54, -0.62], [0.52, -0.37, 3.7]]}, {"site": "O1", "mean": -1.91, "tensor": [[-1.69, 0.86, -0.34], [0.99, -2.42, 0.53], [-0.53, 0.64, -1.62]]}, {"site": "O2", "mean": -1.87, "tensor": [[-2.03, -0.49, 0.82], [-0.27, -1.76, -0.06], [0.77, 0.16, -1.83]]}, {"site": "O3", "mean": -1.86, "tensor": [[-2.37, 0.27, -1.12], [0.09, -1.23, -0.41], [-0.89, -0.33, -1.96]]}, {"site": "F", "mean": -1.11, "tensor": [[-0.99, 0.18, 0.2], [0.35, -1.12, -0.37], [0.21, -0.33, -1.23]]}], "infrared_active_frequencies_cm-1": [56, 69, 86, 121, 130, 140, 144, 154, 173, 188, 204, 206, 225, 228, 246, 391, 404, 413, 457, 492, 508, 533, 535, 555, 574, 825, 840, 1007, 1011, 1068, 1077, 1112, 1133], "permittivity_that_each_adds": [0.61, 0.64, 0.0, 0.02, 0.18, 0.75, 0.08, 0.56, 0.46, 0.18, 0.17, 0.08, 0.32, 0.02, 0.2, 0.0, 0.02, 0.08, 0.0, 0.11, 0.02, 0.05, 0.08, 0.03, 0.01, 0.04, 0.05, 0.01, 0.07, 0.04, 0.21, 0.08, 0.07], "other_optical_frequencies_cm-1": [44, 53, 57, 72, 86, 94, 130, 132, 141, 171, 171, 186, 197, 197, 227, 231, 236, 247, 392, 405, 412, 438, 494, 515, 531, 552, 574, 579, 846, 847, 1010, 1010, 1075, 1078, 1110, 1187], "highest_polar_longitudinal_frequency_cm-1": 1211}, "ground_state": {"method": "r²SCAN+rVV10", "program": "dft", "energy_above_hull_meV_per_atom": 0, "magnetic_order": "none"}, "notes_on_the_results": {"notes": ["Light that passes straight through the layers has indices of 1.729 and 1.796, which differ by 0.067.", "For a field straight across the layers the static permittivity is 8.90. Of the 5.28 that the ions add to the mean permittivity, 0.75 comes from the vibration at 140 cm⁻¹ (kinetic energy 61% O, 27% Sn and 11% P), 0.64 from that at 69 cm⁻¹ (68% Sn and 22% O) and 0.61 from that at 56 cm⁻¹ (66% Sn and 15% O). The polar vibrations' mean frequency, weighted by what each adds and taken over inverse squares, is 109 cm⁻¹.", "The lowest optical vibration's kinetic energy is 65% Sn, 20% O and 11% P, and the highest one's 60% O and 40% P.", "The structure's symmetry forbids piezoelectricity."]}, "run_times": {"this_property": ["r²SCAN+rVV10 finite-difference Γ-point phonons with their ground state (24 atoms, 24 k-points): 2.0 min on 16 vCPUs (AMD EPYC).", "r²SCAN DFPT permittivity and Born charges with their ground state (24 atoms, 24 k-points, further k-points of its own for the field's response): 15 s on 16 vCPUs (AMD EPYC).", "Together these used 36 vCPU-minutes."]}}